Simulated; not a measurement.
{"formula": "Ag5Ga2Al4", "space_group": "C2/m", "property": "electric field gradients and quadrupole couplings", "method": {"name": "r²SCAN", "program": "dft", "known_error": "In our tests on 74 crystals, 83 quadrupole couplings of various elements lay typically 10% from the measured ones, and within 25% four times in five, though small ones can be far off."}, "notes": ["The gradients are for atoms at rest. Vzz is the tensor's principal value of largest size. A coupling is the size of eQVzz/h, for the isotope's tabulated quadrupole moment Q (Stone, IAEA, INDC(NDS)-0833, 2021). A site's number counts its element's sites in the structure's order."], "caution": "Some of these results are doubtful; see the notes after them.", "structure": {"cell": {"a": 18.868, "b": 3.008, "c": 7.147, "beta": 100.82}, "sites": [["Ag", "2a", 0, 0, 0], ["Ag", "4i", 0.2508, 0, 0.1764], ["Ag", "4i", 0.3756, 0, 0.8183], ["Ga", "4i", 0.3695, 0, 0.4559], ["Al", "4i", 0.1302, 0, 0.8627], ["Al", "4i", 0.494, 0, 0.3111]], "relaxed_in": "r²SCAN", "starting_structure": "a calculated one from the Alexandria database"}, "values": {"sites": {"Ag1": {"Vzz_1e21_V_per_m2": -1.88, "asymmetry": 0.41}, "Ag2": {"Vzz_1e21_V_per_m2": 4.89, "asymmetry": 0.49}, "Ag3": {"Vzz_1e21_V_per_m2": null}, "Ga": {"Vzz_1e21_V_per_m2": -7.57, "asymmetry": 0.52, "isotope": "69Ga", "quadrupole_coupling_size_MHz": 31.3, "highest_NQR_line_MHz": 16.3}, "Al1": {"Vzz_1e21_V_per_m2": -0.94, "asymmetry": 0.99, "isotope": "27Al", "quadrupole_coupling_size_MHz": 3.34, "highest_NQR_line_MHz": 0.886}, "Al2": {"Vzz_1e21_V_per_m2": -1.86, "asymmetry": 0.63, "Vzz_axis": "at 22° to its shortest bond (to Al)", "isotope": "27Al", "quadrupole_coupling_size_MHz": 6.6, "highest_NQR_line_MHz": 1.86}}}, "ground_state": {"method": "r²SCAN", "program": "dft", "energy_above_hull_meV_per_atom": 109, "magnetic_order": "none"}, "notes_on_the_results": {"notes": ["In 10²¹ V/m², Vzz comes out as +0.43 (asymmetry 0.42) at Ag3. That isn't given as a value, since it changes much with the k-points.", "At Al1, a coarser mesh of k-points changes the gradient by 7%.", "By Löwdin's projections, Al1's p orbital along the axis of Vzz holds 0.88 electrons, and the two across it 0.78 each on average; Al2's p orbital along the axis of Vzz holds 0.86 electrons, and the two across it 0.68 each on average. These counts move charge from anions to cations, so they compare only between sites with like neighbours, and to about 0.03 electron. In our tests an imbalance of under 0.2 electron followed the gradient poorly.", "At Ag1, Ag2 and Ga, a coarser mesh of k-points may change the gradient by up to a quarter, or by 0.04 × 10²¹ V/m² where it is small.", "Where the asymmetry is near 1, Vzz's sign and axis say little."]}, "run_times": {"this_property": ["r²SCAN single point with electric field gradients, 2 runs (11 atoms): 10 s (480 k-points) and 15 s (1,080 k-points) on 16 vCPUs.", "r²SCAN single point (11 atoms, 480 k-points): 9 s on 16 vCPUs (AMD EPYC).", "Together these used 9.1 vCPU-minutes."]}}